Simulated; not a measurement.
{"formula": "Sm2Co(SO4)2(TeO3)2", "space_group": "P-1", "property": "magnetic ordering temperature, exchange couplings and magnons", "method": {"name": "r²SCAN+U (U = 2.3 eV on Co) fit to collinear orders' energies, with a classical Monte Carlo", "program": "Our DFT code and UppASD 6.0.2", "known_error": "On oxides and fluorides with a U it was mostly too low, and came within a quarter of the measured ordering temperature for 7 of 9 in our first test but only 1 of 11 in a second, where it gave 0.1 to 2 times the measured one, and it was far too high for a ferromagnetic iodide."}, "notes": ["These values belong to the calculated collinear order, which may well not be the real one, and another order would have others.", "The couplings are from the energies of collinear orders, with the relaxed crystal held. 14 runs were made, in cells of up to 42 atoms. The k-meshes have 18 to 24 points.", "The model leaves out anisotropy, which can hold a collinear order against a small gain.", "The Curie–Weiss temperature is much rougher than an ordering temperature, and can have the wrong sign where couplings compete.", "A coupling's neighbours are the number of such pairs that an atom of its first site has, on average.", "With the same couplings, quantum spins S would have mean-field and Curie–Weiss temperatures (S + 1)/S times as large as these classical ones.", "With a U the couplings and magnons may still be too strong. Classical spins order too low, which can hide that in the temperature.", "The values leave out spin–orbit coupling.", "The remaining notes are on the crystal's structure and ground state.", "Sm is calculated as trivalent, with its 4f electrons held in the core, so their moment and levels are left out. Its PAW file is pslibrary's, regenerated with an added f projector that was set by agreement with VASP.", "Sm's empty 4f level may really lie below the conduction band, and narrow the gap.", "VASP's runs for spin–orbit coupling didn't start from the ground state's filling of the orbitals, and with a U they may have ended in others.", "In our tests on oxides, the gap in r²SCAN with a U missed measured ones by 0.5 eV on average, and was about as often too wide as too narrow.", "The ground state's values with spin–orbit coupling are our DFT code's without it, plus the changes that VASP finds in r²SCAN+U, since our DFT code can't add it with our PAW files that hold 4f electrons in the core.", "r²SCAN+U can choose the wrong magnetic order, or give one to a crystal that really has none."], "caution": "Some of these results are doubtful; see the notes after them.", "values": {"curie_temperature_without_4f_moments_K": null, "mean_field_temperature_without_4f_moments_K": null, "curie_weiss_temperature_without_4f_moments_K": -2.8, "model_keeps_the_order": false, "magnon_bandwidth_meV": null, "mean_spins_with_what_they_induce_μB": {"Co": 3.0}, "chief_couplings": [{"pair": "Co–Co", "distance_Å": 5.33, "neighbours": 2, "J_meV": -0.36}, {"pair": "Co–Co", "distance_Å": 7.91, "neighbours": 2, "J_meV": 0.0}, {"pair": "Co–Co", "distance_Å": 8.18, "neighbours": 2, "J_meV": 0.0}, {"pair": "Co–Co", "distance_Å": 8.33, "neighbours": 2, "J_meV": 0.0}, {"pair": "Co–Co", "distance_Å": 8.61, "neighbours": 2, "J_meV": 0.0}, {"pair": "Co–Co", "distance_Å": 9.05, "neighbours": 2, "J_meV": 0.0}, {"pair": "Co–Co", "distance_Å": 9.26, "neighbours": 2, "J_meV": 0.0}]}, "structure": {"cell": {"a": 5.333, "b": 7.908, "c": 8.184, "alpha": 64.69, "beta": 72.67, "gamma": 86.44}, "sites": [["Sm", "2i", 0.0861, 0.2503, 0.5179], ["Co", "1a", 0, 0, 0], ["Te", "2i", 0.4808, 0.7313, 0.1572], ["S", "2i", 0.2239, 0.7528, 0.7519], ["O", "2i", 0.0791, 0.5945, 0.7616], ["O", "2i", 0.1234, 0.778, 0.9273], ["O", "2i", 0.1789, 0.9213, 0.5875], ["O", "2i", 0.2524, 0.9234, 0.1646], ["O", "2i", 0.2535, 0.5655, 0.3926], ["O", "2i", 0.2798, 0.1913, 0.7556], ["O", "2i", 0.4928, 0.2752, 0.2827]], "relaxed_in": "r²SCAN+U (U = 2.3 eV on Co)", "starting_structure": "a calculated one from the Materials Project"}, "ground_state": {"method": "r²SCAN+U", "program": "our DFT code", "energy_above_hull_meV_per_atom": 0, "magnetic_order_without_4f_moments": "ferromagnetic", "kind_of_order_is_decided_in_this_method": false}, "notes_on_the_results": {"notes": ["They are fitted to E = −Σ J e·e over pairs of unit vectors, so a positive J favours parallel spins. There are 7 couplings, out to 9.3 Å, which take in those of longer bonds. They have as many terms as there are energies, so nothing tests the fit. The 4f spins of Sm are left out, since those electrons are held in the core. So these results are for the other spins alone. In the real crystal the 4f spins couple to those, which can change the order, its temperature and its magnons, most where the other spins' own couplings are weak. One of the orders lies 0.72 meV per spin below the calculated order.", "All of one atom's couplings add up to: Co −0.72 meV.", "Cooled in UppASD, the model ends in a spiral or canted state, 0.72 meV per spin below this order. In that state the Co–Co pairs at 5.33 Å that are parallel in this order have a mean cosine of −1.00, and the Co–Co pairs at 8.18 Å that are parallel in this order have a mean cosine of −0.98.", "In a classical Monte Carlo (UppASD) the cooled state orders at 0.17 K, against 2.8 K in mean field. Since that state isn't the collinear order that was calculated, neither of its temperatures is given as a value. Its couplings of over a twentieth of the strongest join the spins only into chains. The Monte Carlo's figure then rests on what little holds the order together, and on the shape of the sample that was simulated, so it isn't given as a value. Whether and where the real crystal orders would also depend on quantum fluctuations and on the anisotropy, which is left out.", "The remaining notes are on the crystal's structure and ground state.", "The magnetic order is undecided, since the lowest states are too close to rank with confidence.", "The gap depends on the order: in r²SCAN+U and on the same k-points, another state, with opposed spins and no net moment, has a gap that is 0.08 eV wider."]}, "run_times": {"this_property": ["Our DFT code, r²SCAN+U single point, 14 runs (42 atoms, spin-polarised): from 18 s to 34 s (both of those: 18 k-points) on 16 vCPUs (AMD EPYC), summing to 6.2 min.", "UppASD, classical Heisenberg Monte Carlo temperature scan with the model's ground state (1 spin and 7 couplings per cell, supercells of some thousands of spins): 25 s on 16 vCPUs (Intel Xeon).", "Together these used 1.8 vCPU-hours."]}}